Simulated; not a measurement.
{"formula": "Ba2Sr2Zn3", "space_group": "R-3m", "property": "orbital make-up of the electronic states", "method": {"name": "r²SCAN, with Löwdin's projections of the states", "program": "our DFT code", "known_error": "In our tests on 61 crystals, our DFT code and VASP agreed within 0.05 eV on a centre and 1 point on a share nine times in ten, but another choice of orbitals often changes a share by 10 to 60% of itself, and typically moves a centre by 0.1 eV, or by 0.3 for an early metal's d and 0.7 for a metal's p."}, "notes": ["Our DFT code projects the states on free atoms' orbitals, made orthogonal by Löwdin's method, and our own script averages over energy, so counts and shares are approximate.", "A shell's centre is the mean energy of the middle 80% of its filled states, over all its element's atoms, and its marks are the means around their 10% and 90% points. Its count includes its share of the bonds, so a formally empty shell has one too.", "In our tests against measurement (in arXiv:1505.05245 and arXiv:2007.11150), r²SCAN put the d states of Zn and Cd 1.6 to 3.2 eV too high.", "Energies are from the Fermi level, and states are counted down to −17 eV. A shell may have gaps between its marks, so its centre is a mean and needn't be a level. Weight in a distant band can pull a mark far out, and the centre too.", "Densities of states are of both spins, and are converged to about 5%, except beside narrow peaks and in dips. Those at the Fermi level are averaged over about 0.1 eV, so beside a steep edge they take in its tail.", "The rest of the states lies in shells that aren't named, such as most elements' outer s, or in no orbital, as between the atoms. Most metals' empty p shells aren't projected on, so their neighbours' counts and shares take in part of that weight.", "The empty d shells of Ba and Sr are projected on for the shares, and not for the counts.", "The d shells of Ba and Sr are wide enough to take in part of the neighbours' states, so their weight at the Fermi level can be too high.", "These states are calculated without spin–orbit coupling, which would split Ba 5p."], "caution": "The crystal's structure or ground state is in some doubt; see the notes after the results.", "values": {"filled_shells": {"Ba 5p": {"electrons_per_atom": 6.0, "centre_eV": -14.37, "lower_mark_eV": -14.5, "upper_mark_eV": -14.2}, "Zn 3d": {"electrons_per_atom": 10.0, "centre_eV": -7.18, "lower_mark_eV": -7.3, "upper_mark_eV": -7.0}}, "states_at_the_fermi_level_per_eV_per_atom": 0.9, "mean_states_per_eV_per_atom_in_ranges_from_the_fermi_level": {"−1.5 to 0 eV": 0.71, "−0.3 to 0 eV": 0.91, "0 to 0.3 eV": 0.79, "0 to 1.5 eV": 0.79}, "shares_at_the_fermi_level_percent": {"Ba 5d": 39, "Sr 4d": 27, "the rest": 34}, "states_at_the_fermi_level_per_eV_per_atom_of_its_element": {"Ba 5d": 1.22, "Sr 4d": 0.86, "Zn 3d": 0.006}}, "structure": {"cell": {"a": 5.588, "c": 28.022}, "sites": [["Ba", "6c", 0, 0, 0.1228], ["Sr", "6c", 0, 0, 0.3715], ["Zn", "3a", 0, 0, 0], ["Zn", "6c", 0, 0, 0.2545]], "relaxed_in": "r²SCAN", "starting_structure": "a calculated one from the Alexandria database"}, "ground_state": {"method": "r²SCAN", "program": "our DFT code", "energy_above_hull_meV_per_atom": 61, "magnetic_order": "ferromagnetic", "kind_of_order_is_decided_in_this_method": false}, "notes_on_the_results": {"notes": ["Within 1.5 eV of the Fermi level the density of states, per eV and atom and averaged over about 0.1 eV, is highest (1.15) at −0.55 eV. Within 1.5 eV of the Fermi level it is lowest (0.36) at −0.95 eV.", "The remaining notes are on the crystal's structure and ground state.", "The magnetic order is undecided, since the lowest states are too close to rank with confidence. DFT often gives a metal weak moments that the real one lacks, so this one's may not be real."]}, "run_times": {"this_property": ["Our DFT code, r²SCAN single point with density of states, 4 runs (7 atoms, 14×14×14 k-mesh for the density of states, spin-polarised): from 67 s (8×8×8 k-mesh) to 1.9 min (11×11×11 k-mesh) on 16 vCPUs (AMD EPYC), summing to 6.1 min.", "Of these, the runs added for the analysis of the shells (methods run: r²SCAN) used 42 vCPU-minutes.", "Of these, the runs added for the analysis of the Fermi level (methods run: r²SCAN) used 56 vCPU-minutes.", "A calculation may also rest on runs that weren't added for it."]}}